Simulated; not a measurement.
{"film": "amorphous In–Ga–Zn oxide (In:Ga:Zn = 3:2:1)", "defect": "two H in an oxygen vacancy", "method": "Plane-wave PAW DFT in VASP 6.6.1, with the potentials In_d, Ga_d_GW, Zn, O and H, at 450 eV, in a periodic amorphous cell of about 72 metal atoms, made self-consistent at the one k-point (¼, ¼, ¼). Each run begins with a rough one in PBEsol, which in a charged cell gives a BRMIX warning, as it starts from neutral atoms. Every run is a single point at a structure that r²SCAN relaxed in our DFT code, in a cell that a learned potential had quenched. A defect's structure is a minimum from a search about one site. It needn't be the lowest there, nor its charge the stable one. The cell has one defect for about 100 O, and a uniform background cancels any charge. Its O are matched to the perfect film's by the least movement, which also names any vacant site, and a distance from the defect is from the nearest of that site and its H. r²SCAN and LAK are meta-GGAs, and HSE06 is a screened hybrid. A shift is a core electron's binding energy, as XPS sees it, less its element's mean in the perfect cell. An initial-state shift has no hole, and is that of the depth of r²SCAN's 1s level, for the metals too. A shift with the hole comes from the cost in total energy of taking an electron from one atom's O 1s, In 3d, Ga 2p or Zn 2p shell and out of the cell, while the valence electrons relax, without spin, and the atoms and the other core electrons are held. That cost less the 1s level's depth is set against its mean over eight O, or two atoms of that metal, drawn at random from the perfect cell, and the difference is added to the initial-state shift. A defect's cell is aligned with the perfect one on the levels of the half of the atoms that lie furthest from the defect. The atoms described are any hydroxyl's O, the nearest metal to any H on metal and, where electrons are trapped, the nearby metal or pair of metals whose spheres gain most s electrons in r²SCAN. Beside an H, those must also match the metals that hold the electrons in our DFT code. If that leaves no O or no metal, the most changed one is added, which is that within 4 Å whose 1s level the defect moves most, up or down. In, Ga and Zn count as bonded to O within 2.65, 2.35 and 2.5 Å, and to H within 2.45, 2.2 and 2.25, and H to O within 1.3.", "film's_making": "The film is modelled by 8 cubic, periodic and stoichiometric cells of 174 atoms, with no surface and no hydrogen of their own. A learned potential cooled each from a melt, at 10 K/ps from 1,900 to 700 K, at no pressure. r²SCAN relaxed the cells to zero pressure, though a cube keeps a shear stress of about 1 GPa, and aged them: it put a vacancy (neutral, and +2) or a proton at each O, or a hydride beside each metal atom, relaxed, undid that and relaxed again, and kept any form that was over 0.04 eV lower with no O–O or metal–metal bond. A wider search can still find lower ones. A sputtered or ALD film isn't made so, and its structure may differ.", "known_errors": "An initial-state shift can have the wrong sign beside a defect: in our first 450 or so defects, r²SCAN's hole added 0.4 to 1.0 eV at a hydroxyl, and took 0.3 to 1.0 eV from a metal with trapped electrons, 0.2 ± 0.1 from a hydride's metal and 0.1 ± 0.2 from an O beside a vacancy. Beside a charged defect that was alone, with no free carriers, the shifts would be roughly 0.2 eV higher for each positive charge and lower for each negative one, which can be 100% of them, and that isn't added. The few drawn atoms leave the zero of the shifts with a hole unsure by about 0.04 eV, or 8% of a shift of 0.5 eV. In five defects' cells, a cutoff of 600 eV or four k-points moved r²SCAN's shifts by at most 0.01 eV, or 2% of their mean size. Between gases, such shifts were within about 5% of those of PySCF with all electrons, though each metal had only two or three gases. No larger cell was tried, and no second code has repeated a film.", "lab_check": "Against hydroxyls' measured O 1s shifts in eight crystalline hydroxides and oxyhydroxides, r²SCAN's were 14% (0.16 eV) off on average, mostly too small, which passes our bar of 25%. LAK's and HSE06's were 12% off. In amorphous InGaZnO₄, ZnGa₂O₄ and ZnAl₂O₄, seven separations of O 1s from a metal's line, less the same in that metal's own oxide, were 92% (0.23 eV) off in r²SCAN, which misses that bar, though the sources themselves scatter by 0.1 to 0.3 eV. The shifts of metal–metal bonds in GaSe and InSe had the right sign and were 33% too small, but are too few for a test. No shift at a vacancy or a hydride was checked.", "series": "XPS shifts: pairs of H in oxygen vacancies in amorphous In–Ga–Zn oxide (In:Ga:Zn = 3:2:1)", "cell": {"name": "cell 1, site 157", "atoms_with_no_defect": "In36 Ga24 Zn12 O102", "side_Å": 13.07, "film's_density_g/cm³": 6.15}, "charge": "+2", "hydrogen_is": "one H on metal and a hydroxyl", "metals_about_the_vacant_site_in_the_perfect_film": "In2GaZn", "atoms_within_4_Å_of_the_defect_or_described_below,_by_their_numbers_in_this_cell,_xyz_in_Å": "the vacant site: 0.23 -0.27 0.33; H 173: 0.00 0.00 0.00; H 174: -0.38 0.82 2.57; O 73: -1.34 0.74 2.30; Ga 48: -1.42 0.63 0.41; O 151: 1.25 0.78 2.88; Zn 70: 1.21 0.19 -1.81; O 125: -0.82 2.55 4.40; In 10: -2.65 2.05 3.37; In 17: 0.12 -2.90 1.08; O 85: -1.34 -0.91 -2.26; O 133: 2.51 1.15 -0.65; O 153: -1.86 2.09 -0.57; O 99: -0.41 -2.04 3.03; In 12: 1.49 -1.16 3.68; O 139: 0.04 -0.48 5.27; In 7: 2.48 1.45 1.39; O 137: -3.04 -0.26 0.27; In 4: 1.52 2.75 4.02; O 110: 1.96 -2.35 1.81; In 0: -1.84 -1.30 4.38; O 127: 0.20 1.42 -2.83; O 77: -1.83 -2.67 0.66; Ga 54: -0.55 1.22 5.79; O 118: 1.53 -1.57 -2.54; Zn 68: -0.54 2.89 -1.77; O 106: -2.47 0.52 5.36; In 19: -2.72 -1.92 -1.10; O 156: 2.15 3.31 2.11; Ga 47: -0.15 -2.25 -2.88; O 79: -0.27 -3.49 -1.52; O 104: 1.25 1.93 5.94; O 171: -3.23 3.43 1.76", "atoms": [{"line": "O 1s of atom 73", "is": "a hydroxyl's O", "neighbours_(and_how_many_O_each_metal_has)": "Ga at 1.89 Å (3 O), In at 2.13 Å (6 O); H at 1.008 Å", "from_the_defect_Å": 1.01, "in_the_perfect_film": "Ga at 1.84 Å (4 O), In at 2.04 Å (6 O), In at 2.28 Å (6 O)", "moved_from_there_Å": 0.54, "initial-state_shift_in_r²SCAN_eV": 0.96, "of_which_the_change_from_the_perfect_film_eV": 1.3, "shift_with_the_hole_eV": {"r²SCAN": 1.57, "LAK": 1.7, "HSE06": 1.58}}, {"line": "Ga 2p of atom 48", "is": "the nearest metal to an H on metal", "neighbours": "O at 1.81, 1.85 and 1.89 Å; H at 1.61 Å; nearest metal Ga at 3.19 Å", "from_the_defect_Å": 1.61, "in_the_perfect_film": "O at 1.84, 1.85, 1.88 and 1.89 Å; nearest metal Ga at 3.03 Å", "moved_from_there_Å": 0.31, "initial-state_shift_in_r²SCAN_eV": 0.38, "of_which_the_change_from_the_perfect_film_eV": 0.45, "shift_with_the_hole_eV": {"r²SCAN": 0.26, "LAK": 0.26, "HSE06": 0.26}}], "other_atoms_within_4_Å": {"columns": "the atom (and its neighbours), its distance from the defect in Å, its initial-state shift in r²SCAN, and the change in that from the perfect film, in eV", "rows": ["O 151 (In3) 1.65 0.14 0.66", "Zn 70 (4 O and 1 H, was 4 O) 2.19 0.82 0.57", "O 125 (In3Ga) 2.55 0.34 0.17", "In 10 (6 O) 2.70 0.04 0.29", "In 17 (4 O, was 5 O) 2.74 0.67 0.32", "O 85 (In2Ga) 2.78 0.34 0.00", "O 133 (InGa2Zn) 2.84 1.50 0.38", "O 153 (InGaZn) 2.85 -0.06 0.06", "O 99 (In4) 2.90 -0.30 0.16", "In 12 (6 O) 2.94 -0.01 0.31", "O 139 (In3Ga) 3.02 -0.05 0.26", "In 7 (4 O, was 5 O) 3.03 0.28 0.16", "O 137 (InGa2) 3.06 0.34 0.28", "In 4 (6 O) 3.07 0.16 0.27", "O 110 (In2Ga) 3.08 0.45 0.31", "In 0 (5 O, was 6 O) 3.15 0.51 0.42", "O 127 (In2Zn2) 3.18 0.51 0.15", "O 77 (In3) 3.18 -0.14 0.15", "Ga 54 (5 O) 3.25 -0.12 0.09", "O 118 (Ga2Zn) 3.35 0.38 0.22", "Zn 68 (4 O) 3.43 0.05 -0.05", "O 106 (In2Ga2) 3.50 0.70 0.24", "In 19 (5 O) 3.51 0.20 0.09", "O 156 (In3) 3.57 -0.40 0.26", "Ga 47 (4 O) 3.65 -0.03 0.08", "O 79 (Ga2) 3.74 0.16 0.17", "O 104 (In3Ga) 3.90 -0.34 0.26", "O 171 (In3Zn) 3.95 -0.18 0.04"]}, "initial-state_shifts_in_r²SCAN_of_the_cell's_100_O_other_than_a_hydroxyl's": {"mean_change_from_the_perfect_film_of_the_17_within_4_Å_eV": 0.22, "greatest_eV": {"here": 1.5, "at_the_same_sites_in_the_perfect_film": 1.12}, "number_over_+0.8_eV": {"here": 1, "at_the_same_sites_in_the_perfect_film": 1}}, "rough_addition_to_the_shifts_beside_the_defect_if_it_were_alone,_with_no_background_or_free_carriers,_as_a_point_charge_in_the_film's_calculated_static_permittivity_eV": 0.37, "mean_seconds_for_one_hole_on_16_vCPUs,_with_the_last_two_starting_from_r²SCAN's_orbitals": {"the start in PBEsol": 226, "r²SCAN": 398, "LAK": 566, "HSE06": 3122}, "run_times": ["r²SCAN ground state, with core levels and field gradients, in VASP, 2 runs (174 to 175 atoms): 734 to 779 s each on 16 vCPUs (AMD EPYC, Intel Xeon).", "single points with a core hole in r²SCAN, then LAK, then HSE06, in VASP, 2 runs (175 atoms): 4,176 to 4,451 s each on 16 vCPUs (AMD EPYC).", "LAK ground state, with core levels and field gradients, in VASP (175 atoms): 1,108 s on 16 vCPUs (Intel Xeon).", "HSE06 ground state, with core levels and field gradients, in VASP (175 atoms): 4,898 s on 16 vCPUs (Intel Xeon)."]}